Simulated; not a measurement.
{"formula": "Mg3NiPt12", "space_group": "P4/mmm", "property": "magnetic ground state among collinear orders", "method": {"name": "r²SCAN", "program": "dft", "known_error": "On metals of V to Ni other than oxides and halides in our tests, it told rightly whether a magnet has a net moment or is an antiferromagnet in 82 of 96, made strong magnets' net moments 14% too large on average, and gave moments to 13 of 22 that have no magnetic order. Its competing phases and elements may have used any of our builds. Put on one zero, their energies agreed within 0.13 meV per atom in nine of ten, but about one magnetic run in fifty ended in another state."}, "notes": ["The moments are spins alone, and a site's is that within a sphere whose radius is about 0.4 of its atom's shortest bond.", "The values with spin–orbit coupling rest on a further run, with no atom moved and the spins started along c. All the others leave it out.", "Plain r²SCAN's moments in the antiferromagnetic metals that we tested were about right where the measured ones are large, but 1 to 2 μB too high where those are about 2 μB or less. Plain r²SCAN also gives moments, small or large, to many metals that have no magnetic order."], "caution": "Some of these results are doubtful; see the notes after them.", "values": {"magnetic_order": "antiferromagnetic", "kind_of_order_is_decided_in_this_method": true, "net_moment_μB_per_formula_unit": 0.0, "site_moments_μB": {"Ni": [0.96, -0.96]}, "with_spin_orbit": {"sizes_of_spin_moments_μB": {"Ni": 0.95}}, "without_it_on_the_same_k_points": {"sizes_of_spin_moments_μB": {"Ni": 0.96}}, "list_of_orders": [{"order": "the ground state's order (spins opposed in all of the Ni–Ni pairs at 3.90 Å and all at 15.67 Å)", "energy_meV_per_magnetic_atom": -36}, {"order": "spins opposed in all of the Ni–Ni pairs at 3.90 Å and none at 15.67 Å", "energy_meV_per_magnetic_atom": -35}, {"order": "spins opposed in half of the Ni–Ni pairs at 3.90 Å and none at 15.67 Å", "energy_meV_per_magnetic_atom": -26}, {"order": "spins opposed in half of the Ni–Ni pairs at 3.90 Å and all at 15.67 Å", "energy_meV_per_magnetic_atom": -26}, {"order": "parallel spins (0.8 μB on Ni)", "energy_meV_per_magnetic_atom": 0}]}, "structure": {"cell": {"a": 3.908, "c": 15.646}, "sites": [["Mg", "1a", 0, 0, 0], ["Mg", "2g", 0, 0, 0.2516], ["Ni", "1b", 0, 0, 0.5], ["Pt", "1c", 0.5, 0.5, 0], ["Pt", "1d", 0.5, 0.5, 0.5], ["Pt", "2h", 0.5, 0.5, 0.2527], ["Pt", "4i", 0, 0.5, 0.126], ["Pt", "4i", 0, 0.5, 0.3793]], "relaxed_in": "r²SCAN", "starting_structure": "a calculated one from the Alexandria database"}, "ground_state": {"method": "r²SCAN", "program": "dft", "energy_above_hull_meV_per_atom": 5}, "notes_on_the_results": {"notes": ["By their coarse meshes of k-points, the list's energies can be several meV off.", "Spins are opposed in all of the Ni–Ni pairs at 3.91 Å and in none at 5.53 Å. The spins form alternating (111) layers, 2.7 Å apart.", "This is the lowest state found from seven collinear starts. The list's distances and energies, per Ni, are from rougher runs with fewer k-points, on the structure relaxed from parallel spins. With the two compared states relaxed and with the full k-points, this state lies 41 meV per Ni below parallel spins. The list leaves out further states, from −3.0 up."]}}